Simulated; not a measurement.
{"formula": "RbMn(SO4)2", "space_group": "C2/m", "property": "effective masses", "method": {"name": "r²SCAN+U without spin–orbit coupling or phonons, as the bare bands' conductivity masses, averaged over each edge's carriers at 300 K", "program": "The DFT code and BoltzTraP2 26.3.1"}, "notes": ["A carrier's mass is the harmonic mean over directions.", "The distance to the next band is the least at one k-point, among the states within 0.1 eV of the edge.", "The masses are averaged over magnetic domains.", "The moments are held in their order, which a real crystal may have lost at 300 K. Another order, even of nearly the same energy, can halve or double a heavy mass.", "Values are capped at 50 mₑ. A heavier mass is only rough, and the interpolation's noise can make it far too light.", "These masses can depend strongly on the U, and with the same U two codes differed by a quarter in one of our tests. Real carriers in such a crystal may hop as small polarons, which are left out.", "The remaining notes are on the crystal's structure and ground state.", "In our tests on oxides, the gap in r²SCAN with a U missed measured ones by 0.5 eV on average, and was about as often too wide as too narrow.", "r²SCAN+U can choose the wrong magnetic order, or give one to a crystal that really has none."], "caution": "Some of these results are doubtful; see the notes after them.", "values": {"electron_mass_mₑ": "over 50", "electron_masses_by_direction_mₑ": {"along b": "over 50", "at 2° from [10−1]": "over 50", "along [101]": "over 50"}, "electron_density_of_states_mass_mₑ": 24, "effective_density_of_conduction_states_at_300_K_per_cm3": 3e+21, "distance_to_the_next_conduction_band_of_its_spin_eV": 2.31, "hole_mass_mₑ": 7.0, "hole_masses_by_direction_mₑ": {"along a": 3.3, "along b": 8.7, "normal to the ab plane": "over 50"}, "hole_density_of_states_mass_mₑ": 8.6, "effective_density_of_valence_states_at_300_K_per_cm3": 6.3e+20, "distance_to_the_next_valence_band_of_its_spin_eV": 0.37}, "structure": {"cell": {"a": 8.511, "b": 5.096, "c": 8.173, "beta": 92.54}, "sites": [["Rb", "2a", 0, 0, 0], ["Mn", "2c", 0, 0, 0.5], ["S", "4i", 0.372, 0, 0.6892], ["O", "4i", 0.2481, 0, 0.5616], ["O", "4i", 0.3203, 0, 0.8559], ["O", "8j", 0.0238, 0.2628, 0.3298]], "relaxed_in": "r²SCAN+U (U = 1.7 eV on Mn)", "starting_structure": "a calculated one, made by putting other elements into a structure from the Materials Project or the Crystallography Open Database and relaxing it with the learned potential PET-OMat"}, "ground_state": {"method": "r²SCAN+U", "program": "dft", "energy_above_hull_meV_per_atom": 0, "magnetic_order": "antiferromagnetic"}, "notes_on_the_results": {"notes": ["Electrons: 63 mₑ along b, 78 at 2° from [10−1] and 940 along [101], with a harmonic mean of 100. Their density-of-states mass, with all bands and valleys, is 24.4 mₑ. At the edge's own wavevector, the next band of its spin lies 2.36 eV higher. Among the states within 0.1 eV of the edge, that vertical distance falls to about 2.31 eV.", "Holes: 3.26 mₑ along a, 8.73 along b and 130 normal to the ab plane, with a harmonic mean of 6.99. Their density-of-states mass, with all bands and valleys, is 8.61 mₑ. At the edge's own wavevector, the next band of its spin lies 0.63 eV lower. Among the states within 0.1 eV of the edge, that vertical distance falls to about 0.37 eV.", "The gap of these bands, 1.54 eV, is well under HSE06's, 3.06, but HSE06 can overstate the gaps of such compounds, so either may be the nearer.", "The magnetic cell is twice as large as the crystal's primitive cell. That folds the bands, so the next band can be the same one, brought from another wavevector."], "on_the_method": {"known_error": "We have no test on magnets or on bands as narrow as its electrons' and holes', whose masses depend strongly on the functional and the U, and whose real carriers often hop as small polarons."}}, "run_times": {"this_property": ["r²SCAN+U single point with band energies, 5 runs (24 atoms, 120 k-points, spin-polarised): from 19 s (bands at 1 k-point) to 98 s (bands at 320 k-points) on 16 vCPUs (AMD EPYC), summing to 4.7 min.", "BoltzTraP2, band interpolation and Boltzmann transport (24 atoms, 6 bands, 344 irreducible k-points): 4 s on 4 vCPUs (AMD EPYC).", "Together these used 76 vCPU-minutes."]}}